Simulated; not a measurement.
{"material": "amorphous Si₆₃Al₃₂Ca₅ oxide", "family": "silicate glasses and oxynitrides", "design": {"base": "Si", "second": "Al", "second_percent": 32, "third": "Ca", "third_percent": 5, "fourth": null, "fourth_percent": 0, "nitrogen": 0}, "nominal_atomic_percent": {"Al": 11.47, "Ca": 1.79, "O": 64.16, "Si": 22.58}, "method": "The learned potential PET-MAD-S 1.6 cooled 6 melts of about 101 atoms (starting temperature 3800 to 4300 K) at 83 to 95 K/ps, with its pressure corrected to DFT's, to 45% of their starting temperature, and then to 300 K in a few ps. r²SCAN+rVV10 then relaxed each glass's atoms and volume at 0 K. Springs kept the hot anions from pairing. So fast a quench leaves more disorder than a real glass has, and the composition may really crystallise or unmix. VASP then calculated the cells in r²SCAN+rVV10 at one k-point, without spin. A cell counts as relaxed if no force is over 0.15 eV/Å. A learned potential proposes how the ions follow a strain or a field, and directions in which it slides are pinned. That can leave one cell's modulus a fifth too high. The moduli are Voigt's averages, an upper bound. Neighbours are counted within 1.32 times the cation's usual distance to its three nearest anions, and their means are over the cations. The mean bond length averages each kind of bond's median. The formation energy is from the elements' crystals and molecules, whose runs had their own cutoff and k-meshes, with no correction. The electrons' responses are plain r²SCAN's. The spectrum is of independent electrons on a finer mesh, with the empty bands raised by HSE06's shift. Tauc's line is fitted where α is 30,000 to 200,000 per cm, and no gap is given where it ends well below the cells' lowest transitions. The index is at 633 nm, from ε∞ in a finite field, with that spectrum's dispersion.", "check_against_measurements": {"summary": "Against measurements on dense films and bulk glasses of oxides and oxynitrides, this method's mean error, and its root-mean-square error in a change, were: density 1% low and 5% (45 cases); Young's modulus 18% low and 21% (29 cases); index 1% high and 3% (34 cases); dielectric constant κ 3% low and 37% (76 cases); Tauc gap 13% low and 23% (31 cases, and 1 with no value). Over amorphous materials of all sorts, they were 1% high and 2% for 50 bond lengths, and 1% high and 13% for 53 coordination numbers. No formation energy or thermal conductivity was compared.", "properties": {"density": {"bar": "met", "least_change_taken_as_resolved": "12%"}, "Young's modulus": {"bar": "missed, with an error in a change of 21% (23% among films), against a bar of 11% and 64% for predicting no change", "least_change_taken_as_resolved": "26%"}, "refractive index": {"bar": "missed, with an error in a change of 4.1% among films, against a bar of 3.5% and 19% for predicting no change", "least_change_taken_as_resolved": "7%"}, "dielectric constant κ": {"bar": "missed, with an error in a change of 37% (45% among films), against a bar of 15% and 90% for predicting no change", "least_change_taken_as_resolved": "45%"}, "Tauc gap": {"bar": "missed, with an error in a change of 23%, against a bar of 9% and 39% for predicting no change", "least_change_taken_as_resolved": "26%"}, "mean bond length": {"bar": "missed, with an error in a change of 2.7% among films, against a bar of 2% and 22% for predicting no change", "least_change_taken_as_resolved": "4%"}, "mean coordination number": {"bar": "missed, with an error in a change of 13% (15% among films), against a bar of 10% and 69% for predicting no change", "least_change_taken_as_resolved": "17%"}}}, "density_g_per_cm3": {"mean": 2.381, "standard_error": 0.03, "cells": 6}, "youngs_modulus_gpa": {"mean": 73.823, "standard_error": 3.747, "cells": 6}, "refractive_index": {"mean": 1.507, "standard_error": 0.009, "cells": 4}, "static_dielectric_constant": {"mean": 4.875, "standard_error": 0.08, "cells": 4}, "tauc_gap_ev": {"mean": 6.645, "standard_error": 0.11, "cells": 4}, "mean_coordination": {"mean": 4.124, "standard_error": 0.02, "cells": 6}, "mean_bond_length_angstrom": {"mean": 1.729, "standard_error": 0.005, "cells": 6}, "formation_energy_ev_per_atom": {"mean": -3.034, "standard_error": 0.011, "cells": 6}, "reuss_lower_bound_on_youngs_modulus_gpa": 67.669, "neighbours": {"Al": {"O": {"number": 4.071, "median_distance_angstrom": 1.764}}, "Ca": {"O": {"number": 6.0, "median_distance_angstrom": 2.466}}, "O": {"Al": {"number": 0.731, "median_distance_angstrom": 1.764}, "Ca": {"number": 0.169, "median_distance_angstrom": 2.466}, "Si": {"number": 1.405, "median_distance_angstrom": 1.622}}, "Si": {"O": {"number": 4.0, "median_distance_angstrom": 1.622}}}, "spectrum": {"note": "Near and below the gap it includes the defect states that so fast a quench leaves.", "photon_energy_ev": [5.6, 6.1, 6.6, 7.1, 7.6, 8.1, 8.6, 9.1, 9.6], "epsilon_2": [0.002, 0.006, 0.018, 0.054, 0.14, 0.276, 0.464, 0.675, 0.944]}, "notes_on_the_results": {"remarks": ["HSE06's highest filled and lowest empty levels at Γ, which may be a defect's, lie 5.05, 5.90, 5.55, 6.05 eV apart in the cells. It puts the six levels on each side of the gap 1.18 eV further apart, on average, than r²SCAN does.", "Tauc's line is fitted to the cells' mean r²SCAN spectrum of independent electrons, raised by that much, where α is 30,000 to 200,000 cm⁻¹. α first reaches 10,000 cm⁻¹ at 7.05 eV and 100,000 cm⁻¹ at 8.45 eV.", "The cells' own indices are 1.497, 1.521, 1.524, 1.485, and those cells' mean density is 2.367 g/cm³."]}, "run_times": ["melt and quench on the learned potential PET-MAD-S 1.6 (with VASP's single points, to correct its pressure), 6 runs (98 to 103 atoms): 6,638 to 7,447 s each on 4 vCPUs (AMD EPYC).", "r²SCAN+rVV10 relaxation in VASP, 6 runs (98 to 103 atoms): 307 to 793 s each on 16 vCPUs (AMD EPYC, Intel Xeon).", "r²SCAN response to a field in VASP, 4 runs (98 to 103 atoms): 1,073 to 1,875 s each on 16 vCPUs (AMD EPYC).", "r²SCAN+rVV10 force constants in VASP, 4 runs (98 to 103 atoms): 464 to 799 s each on 16 vCPUs (AMD EPYC).", "r²SCAN+rVV10 elastic constants in VASP, 6 runs (98 to 103 atoms): 690 to 1,431 s each on 16 vCPUs (AMD EPYC, Intel Xeon).", "HSE06 levels in VASP, 4 runs (98 to 103 atoms): 157 to 206 s each on 16 vCPUs (AMD EPYC).", "r²SCAN optical spectrum in VASP, 4 runs (98 to 103 atoms): 373 to 742 s each on 16 vCPUs (AMD EPYC, Intel Xeon)."]}